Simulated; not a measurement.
{"formula": "ZrCrSi", "space_group": "P4/nmm", "property": "plasma frequency and Fermi velocity", "method": {"name": "r²SCAN", "program": "The DFT code and BoltzTraP2 26.3.1", "known_error": "In our tests on 28 metals, its plasma frequencies missed the measured ones by 13% in the median and were mostly too high, most of all in the magnets Fe and FeSn, at 1.7 and 2.6 times the measured."}, "notes": ["BoltzTraP2 interpolated the bands from 270 irreducible k-points. The sums over the Fermi surface are at 300 K, without spin–orbit coupling. The plasma frequency is Drude's, unscreened. All electrons are taken to have one mean free path λ, which isn't calculated. Correlations that make electrons heavier are left out.", "These are the figures of the magnetic order that is given, and can change much with that order.", "The remaining notes are on the crystal's structure and ground state.", "r²SCAN can give a metal moments that are too large, or that the real one lacks, and can choose the wrong order.", "r²SCAN's large moments on Cr made several metals' volumes over 5% too large in our tests."], "values": {"plasma_frequency_eV": 3.29, "rms_fermi_velocity_1e5_m_per_s": 4.34, "resistivity_times_mean_free_path_1e-16_ohm_m2": 20.4, "lowest_plasma_frequency_eV": 1.86, "highest_plasma_frequency_eV": 3.81, "resistivity_times_mean_free_path_along_best_axis_1e-16_ohm_m2": 15.5, "resistivity_times_mean_free_path_along_worst_axis_1e-16_ohm_m2": 57.3}, "structure": {"origin_choice": 2, "cell": {"a": 3.753, "c": 7.061}, "sites": [["Zr", "2c", 0.25, 0.25, 0.354], ["Cr", "2a", 0.75, 0.25, 0], ["Si", "2c", 0.25, 0.25, 0.7516]], "relaxed_in": "r²SCAN", "starting_structure": "a calculated one from the Alexandria database"}, "ground_state": {"method": "r²SCAN", "program": "dft", "energy_above_hull_meV_per_atom": 0, "magnetic_order": "antiferromagnetic"}, "notes_on_the_results": {"notes": ["The plasma frequency is 3.81 eV in the ab plane and 1.86 along c, with a root mean square of 3.29. On their own k-mesh, these sums have 0.36 states per eV and atom at the Fermi level.", "The resistivity times λ is 15.5 × 10⁻¹⁶ Ω m² in the ab plane and 57.3 along c, with a harmonic mean of 20.4.", "The remaining notes are on the crystal's structure and ground state.", "The crystal's relaxation began in space group Pmmn with 6 atoms in the primitive cell, and ended within 0.03 Å of the higher symmetry of space group P4/nmm."]}, "run_times": {"this_property": ["r²SCAN single point with band energies, 5 runs (12 atoms, 484 k-points, spin-polarised): from 17 s (bands at 56 k-points) to 43 s (bands at 320 k-points) on 16 vCPUs (Intel Xeon), summing to 2.4 min.", "BoltzTraP2, band interpolation and Boltzmann transport, 3 runs (12 atoms, 16 bands): from 4 s (56 irreducible k-points) to 6 s (270 irreducible k-points) on 4 vCPUs (AMD EPYC), summing to 16 s.", "Together these used 39 vCPU-minutes."]}}